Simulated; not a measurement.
{"material": "amorphous SiO₂/largely crystalline HfO₂ with an oxide layer of Nb, at 10.9×10¹⁴ cations/cm²", "family": "thinner and thicker dipole layers between amorphous silica and largely crystalline hafnia", "design": {"dopant": "Nb", "codopant": null, "share": 50, "cations": 12}, "added_cations_1e14_per_cm2": {"Nb": 10.88}, "method": "Learned potentials made this structure. NEP89 quenched the two films, and PET-MAD relaxed them, and then, with every mass set to 25 u, melted the middle of the stack at 5000 K, held it at 3200 K for 4.5 ps, cooled it to 1400 K in 9 ps and then to 100 K, and relaxed it. r²SCAN at 500 eV (PAW, Γ point, dipole correction) then relaxed it for up to 12 steps, towards 0.12 eV/Å. Atoms tagged 0 stayed where the potentials put them, and those tagged 2 moved as one body. The undoped stacks' and crystalline oxides' values were calculated beforehand in the DFT code, with the same PAW files. A threshold shift is the vacuum step of a blank, which is the same stack with a layer of HfO₂, less this stack's. The blank's layer has as many cations as this one. What HSE06 adds to the blank is taken from a blank with eight. No cell was tested for whether bonds still join the silica to the hafnia.", "check_against_measurements": "At this dose the method failed its check. With La, Al and Y, mean shifts from the blank were 0.37 V off, where predicting no shift gives 0.29, though the three came out in the measured order. From the stack with no layer, which wasn't the check's zero, they were 0.20 V off. The measured values were interpolated or scaled from other doses, and the other elements and quantities are unchecked at this one. No measured shift was compared for Nb.", "limits": "There is no silicon channel, gate metal or fixed charge, and the layer was put at the interface by hand. The potentials have no explicit long-range electrostatics. PET-MAD's energies favour large dipoles more than r²SCAN's do, so it probably exaggerates differences between layers. The slab's free faces can set its gap. The melt's height is fixed by an assumed volume for each oxide, which the added thickness mostly repeats.", "note": "This is one small glass. Its step scatters from glass to glass by 0.6 to 1.2 V, depending on the layer, so only the mean of many is a prediction. A state's shares are as the DFT code divides it among the atoms, and another division would give other shares.", "zero_of_the_shifts": "The blank only adds HfO₂ to HfO₂, which should shift nothing, yet its vacuum step lies 0.41 ± 0.05 V from that of the stack with no layer, for an unknown cause. So the zero of these shifts is unsure by about that much, and those from the blank were mostly more negative than the measured ones.", "threshold_shift_of_all_cells_V": {"mean": -0.447, "standard_error": 0.063, "cells": 127, "mean_from_the_stack_with_no_layer": -0.03}, "r2SCAN": {"vacuum_step_hafnia_less_silica_eV": -2.163, "slab_gap_eV": 3.06, "highest_filled_state_shares": {"O": 0.96, "Si": 0.03, "Hf": 0.0, "Nb": 0.01}, "lowest_empty_state_shares": {"O": 0.3, "Si": 0.0, "Hf": 0.06, "Nb": 0.65}, "threshold_shift_V": 2.069, "largest_force_left_eV_per_angstrom": 0.11, "dopants": {"Nb": {"effective_coordination_number": 5.38, "oxygen_bond_angstrom": 1.964, "share_of_its_oxygens_on_Si": 0.12, "share_of_its_oxygens_on_Hf": 0.61}}, "Si_O_Si_bridges": 45, "oxygens_on_one_Si": 6, "O_O_bonds": 0}, "HSE06_on_that_structure": {"vacuum_step_hafnia_less_silica_eV": -2.338, "slab_gap_eV": 4.188}, "structure_from_the_learned_potentials": {"cell_angstrom": [10.5, 10.5, 31.0], "elements": "O O O O Si O O Si O O O Si O O Si O O Si O O O O O O O O O O Si O Si O Si O O Si O Si O O O O Si O Si O O Si O O Si Si Si O O Si O O O O O Si Si O Si Si O Si Si Si O O O O O O O O O O O Hf Hf O Hf Hf O O O O O O O O O O O O O Hf O Hf O Hf O O O Hf O O O O Hf O O O O O Hf O Hf O Hf Hf Hf Hf Hf Hf Hf Hf O O O Hf Hf O O Hf O O O Hf O Hf O O O O O O O O O O O Nb O O O O O O Nb Nb O Nb Nb O Nb Nb O O Nb O Nb Nb O O O O O O O O Nb Nb", "tags": "101111010100111100110011010010011000100010010101010101110000000101001001112111112221212111222121222222121211122211112212112111112122122222221112111111111111111111111111111111111111111111", "positions_angstrom": [[0.844, 1.904, 9.706], [8.316, 8.392, 5.291], [5.755, 3.269, 10.524], [9.558, 1.924, 11.694], [10.191, 2.754, 10.43], [9.524, 5.27, 12.471], [6.318, 6.711, 5.113], [2.987, 1.631, 11.599], [1.421, 1.264, 5.367], [7.052, 2.068, 12.449], [6.534, 1.057, 5.792], [5.37, 5.598, 5.804], [4.334, 9.33, 10.088], [4.626, 5.33, 9.533], [8.713, 9.011, 11.32], [0.528, 4.087, 10.824], [9.181, 1.003, 5.433], [1.27, 0.757, 8.664], [6.019, 0.784, 10.264], [3.988, 2.582, 16.567], [0.269, 9.429, 5.567], [5.67, 9.144, 5.599], [8.38, 7.578, 11.97], [3.178, 7.314, 9.079], [2.613, 5.385, 7.408], [7.023, 5.514, 11.083], [7.86, 4.992, 7.969], [8.038, 2.604, 7.149], [5.568, 4.837, 10.785], [3.978, 0.631, 5.567], [2.709, 4.539, 6.023], [9.275, 6.1, 9.968], [3.501, 8.025, 10.518], [3.137, 3.019, 6.32], [5.168, 0.045, 7.865], [8.206, 8.943, 8.192], [1.286, 9.889, 9.479], [0.126, 0.5, 5.95], [1.202, 4.577, 5.431], [2.591, 0.856, 7.737], [2.222, 2.948, 12.224], [9.595, 8.329, 7.613], [6.825, 8.054, 5.874], [8.251, 3.006, 15.628], [2.78, 1.459, 6.236], [3.498, 1.309, 10.004], [8.992, 4.563, 5.629], [8.537, 6.052, 11.439], [10.44, 6.802, 5.639], [7.958, 10.22, 12.048], [10.389, 5.257, 6.112], [1.264, 9.665, 11.089], [3.793, 6.082, 8.248], [10.267, 9.383, 11.551], [9.108, 3.441, 9.468], [5.822, 1.926, 11.417], [3.939, 5.173, 5.136], [8.042, 10.459, 7.626], [7.034, 8.044, 7.503], [0.086, 0.824, 7.562], [4.993, 6.322, 7.205], [9.786, 8.22, 5.998], [7.77, 4.099, 6.619], [8.234, 8.958, 9.778], [9.235, 4.966, 8.838], [4.712, 0.265, 9.451], [6.305, 4.276, 5.961], [5.329, 0.082, 6.242], [8.385, 1.176, 12.614], [7.97, 1.132, 6.514], [10.423, 5.112, 7.746], [2.101, 8.318, 11.265], [1.511, 3.7, 19.349], [7.834, 1.936, 20.448], [5.766, 7.112, 25.833], [4.142, 3.881, 18.714], [4.703, 3.584, 22.151], [9.918, 0.135, 22.258], [7.183, 3.741, 21.953], [4.696, 0.22, 22.191], [8.528, 1.86, 24.071], [1.808, 8.857, 25.459], [4.395, 0.108, 24.36], [9.841, 1.622, 16.903], [9.642, 3.61, 24.36], [0.834, 1.717, 21.774], [5.807, 5.355, 23.877], [5.08, 6.069, 20.045], [5.887, 9.063, 16.877], [7.292, 7.04, 22.036], [8.208, 7.106, 25.886], [2.956, 0.108, 25.884], [3.28, 5.359, 24.072], [6.63, 3.344, 18.308], [0.515, 7.11, 25.831], [8.102, 10.413, 18.436], [5.766, 3.608, 25.835], [0.558, 8.856, 23.874], [2.956, 3.608, 25.887], [1.808, 5.358, 25.459], [8.207, 0.107, 25.884], [7.06, 8.857, 25.461], [7.335, 8.657, 20.058], [1.809, 1.856, 25.46], [2.104, 7.364, 22.007], [0.557, 5.359, 23.873], [3.695, 7.653, 18.372], [0.842, 8.922, 21.773], [4.715, 7.088, 22.274], [3.279, 1.859, 24.071], [8.53, 8.857, 24.07], [8.528, 5.359, 24.069], [5.189, 1.96, 17.983], [1.304, 3.131, 16.806], [1.589, 6.632, 19.734], [9.903, 8.841, 20.38], [8.207, 3.61, 25.887], [5.806, 1.85, 23.878], [6.019, 5.432, 21.796], [0.556, 1.849, 23.875], [5.865, 5.139, 18.419], [3.034, 5.348, 21.086], [7.059, 1.856, 25.462], [8.725, 7.134, 20.532], [6.114, 8.743, 21.795], [1.022, 5.47, 21.618], [8.639, 10.495, 20.413], [0.372, 6.357, 18.134], [4.394, 3.609, 24.364], [6.227, 1.919, 21.812], [2.956, 7.108, 25.885], [5.807, 8.856, 23.877], [2.063, 0.068, 22.046], [9.645, 0.109, 24.358], [7.059, 5.358, 25.462], [3.279, 8.858, 24.07], [0.516, 3.61, 25.829], [4.394, 7.11, 24.361], [5.766, 0.109, 25.833], [0.515, 0.108, 25.831], [3.306, 8.969, 16.286], [3.342, 3.426, 20.531], [9.534, 3.258, 18.809], [9.645, 7.109, 24.358], [1.553, 0.529, 17.827], [1.984, 0.372, 11.906], [8.967, 7.38, 18.378], [8.738, 0.935, 14.176], [4.864, 4.861, 12.306], [6.544, 1.196, 16.626], [9.775, 5.205, 16.78], [4.931, 1.837, 20.224], [7.46, 5.328, 20.031], [10.366, 1.183, 20.008], [3.257, 4.701, 14.675], [4.708, 7.635, 16.664], [6.489, 6.928, 17.613], [1.936, 5.633, 17.092], [2.228, 9.164, 19.981], [2.342, 1.619, 20.185], [10.034, 7.061, 22.195], [0.925, 8.218, 17.601], [3.857, 6.089, 13.282], [9.948, 3.565, 16.003], [4.568, 7.108, 14.695], [2.352, 9.351, 17.86], [8.268, 0.962, 16.066], [4.236, 7.237, 11.74], [3.108, 4.295, 16.469], [3.373, 7.158, 20.399], [9.809, 3.502, 21.891], [1.973, 5.906, 12.785], [7.676, 8.691, 17.689], [7.181, 0.012, 21.883], [0.774, 2.208, 18.53], [0.876, 4.411, 12.627], [4.632, 5.541, 16.81], [8.421, 9.411, 16.148], [1.801, 3.497, 21.998], [4.038, 0.161, 18.657], [4.47, 1.635, 12.292], [0.264, 3.729, 14.288], [9.981, 5.49, 20.122], [4.563, 8.824, 20.541], [3.605, 0.092, 20.561], [8.636, 3.73, 20.369]]}, "structure_after_r2SCAN": {"cell_angstrom": [10.5, 10.5, 31.0], "elements": "O O O O Si O O Si O O O Si O O Si O O Si O O O O O O O O O O Si O Si O Si O O Si O Si O O O O Si O Si O O Si O O Si Si Si O O Si O O O O O Si Si O Si Si O Si Si Si O O O O O O O O O O O Hf Hf O Hf Hf O O O O O O O O O O O O O Hf O Hf O Hf O O O Hf O O O O Hf O O O O O Hf O Hf O Hf Hf Hf Hf Hf Hf Hf Hf O O O Hf Hf O O Hf O O O Hf O Hf O O O O O O O O O O O Nb O O O O O O Nb Nb O Nb Nb O Nb Nb O O Nb O Nb Nb O O O O O O O O Nb Nb", "tags": "101111010100111100110011010010011000100010010101010101110000000101001001112111112221212111222121222222121211122211112212112111112122122222221112111111111111111111111111111111111111111111", "positions_angstrom": [[0.9, 1.944, 9.662], [8.316, 8.392, 5.291], [5.897, 3.262, 10.428], [9.658, 1.955, 11.631], [10.257, 2.802, 10.376], [9.6, 5.28, 12.414], [6.318, 6.711, 5.113], [3.074, 1.677, 11.557], [1.421, 1.264, 5.367], [7.149, 2.084, 12.411], [6.534, 1.057, 5.792], [5.37, 5.598, 5.804], [4.354, 9.373, 10.047], [4.644, 5.302, 9.49], [8.781, 9.019, 11.314], [0.605, 4.154, 10.703], [9.181, 1.003, 5.433], [1.27, 0.757, 8.664], [6.08, 0.775, 10.254], [4.376, 2.583, 16.236], [0.269, 9.429, 5.567], [5.67, 9.144, 5.599], [8.438, 7.589, 11.97], [3.178, 7.326, 9.051], [2.613, 5.385, 7.408], [7.091, 5.539, 11.013], [7.86, 4.992, 7.969], [8.038, 2.604, 7.149], [5.664, 4.825, 10.674], [3.978, 0.631, 5.567], [2.709, 4.539, 6.023], [9.316, 6.133, 9.932], [3.547, 8.062, 10.453], [3.137, 3.019, 6.32], [5.168, 0.045, 7.865], [8.206, 8.943, 8.192], [1.317, 9.908, 9.502], [0.126, 0.5, 5.95], [1.202, 4.577, 5.431], [2.591, 0.856, 7.737], [2.309, 3.013, 12.101], [9.595, 8.329, 7.613], [6.825, 8.054, 5.874], [8.577, 3.041, 15.634], [2.78, 1.459, 6.236], [3.571, 1.362, 9.974], [8.992, 4.563, 5.629], [8.598, 6.075, 11.403], [10.44, 6.802, 5.639], [8.045, 10.248, 12.03], [10.389, 5.257, 6.112], [1.338, 9.693, 11.112], [3.793, 6.082, 8.248], [10.34, 9.376, 11.562], [9.113, 3.454, 9.472], [5.918, 1.95, 11.374], [3.939, 5.173, 5.136], [8.042, 10.459, 7.626], [7.034, 8.044, 7.503], [0.086, 0.824, 7.562], [4.993, 6.322, 7.205], [9.786, 8.22, 5.998], [7.77, 4.099, 6.619], [8.276, 8.965, 9.78], [9.235, 4.966, 8.838], [4.758, 0.302, 9.436], [6.305, 4.276, 5.961], [5.329, 0.082, 6.242], [8.499, 1.211, 12.544], [7.97, 1.132, 6.514], [10.423, 5.112, 7.746], [2.204, 8.362, 11.296], [1.932, 3.814, 19.056], [8.331, 2.06, 20.025], [6.316, 7.244, 25.412], [4.55, 3.985, 18.314], [5.249, 3.73, 21.719], [10.45, 0.269, 21.832], [7.732, 3.868, 21.541], [5.227, 0.333, 21.797], [9.079, 1.992, 23.65], [2.359, 8.989, 25.039], [4.945, 0.24, 23.939], [10.366, 1.653, 16.65], [10.192, 3.742, 23.939], [1.327, 1.869, 21.358], [6.357, 5.487, 23.456], [5.582, 6.158, 19.635], [6.328, 9.098, 16.592], [7.811, 7.17, 21.62], [8.758, 7.238, 25.465], [3.506, 0.24, 25.463], [3.83, 5.49, 23.651], [7.036, 3.377, 18.003], [1.065, 7.242, 25.411], [8.61, 10.548, 17.991], [6.316, 3.74, 25.414], [1.108, 8.988, 23.454], [3.506, 3.74, 25.466], [2.358, 5.49, 25.038], [8.757, 0.239, 25.463], [7.611, 8.989, 25.04], [7.819, 8.78, 19.613], [2.359, 1.988, 25.039], [2.659, 7.504, 21.661], [1.107, 5.49, 23.452], [4.146, 7.723, 18.018], [1.358, 9.026, 21.346], [5.242, 7.2, 21.846], [3.829, 1.991, 23.65], [9.081, 8.989, 23.65], [9.078, 5.491, 23.649], [5.599, 1.982, 17.619], [1.742, 3.262, 16.502], [2.006, 6.811, 19.441], [10.385, 8.978, 19.977], [8.757, 3.741, 25.466], [6.357, 1.982, 23.457], [6.55, 5.544, 21.372], [1.106, 1.981, 23.455], [6.35, 5.196, 18.025], [3.524, 5.466, 20.658], [7.609, 1.988, 25.041], [9.24, 7.249, 20.141], [6.637, 8.869, 21.379], [1.539, 5.589, 21.23], [9.137, 10.628, 19.974], [0.868, 6.486, 17.781], [4.944, 3.741, 23.943], [6.758, 2.051, 21.391], [3.506, 7.24, 25.464], [6.357, 8.988, 23.456], [2.586, 0.202, 21.632], [10.195, 0.241, 23.937], [7.609, 5.49, 25.041], [3.829, 8.99, 23.649], [1.066, 3.742, 25.408], [4.944, 7.242, 23.94], [6.317, 0.241, 25.412], [1.065, 0.24, 25.411], [3.798, 9.046, 15.924], [3.828, 3.543, 20.149], [9.993, 3.459, 18.298], [10.195, 7.241, 23.937], [2.089, 0.64, 17.434], [2.068, 0.42, 11.891], [9.451, 7.459, 18.032], [8.99, 1.016, 14.068], [4.956, 4.816, 12.18], [6.907, 1.161, 16.352], [10.246, 5.399, 16.422], [5.382, 1.916, 19.862], [7.971, 5.43, 19.612], [10.812, 1.352, 19.596], [3.542, 4.733, 14.471], [5.173, 7.659, 16.302], [7.009, 6.935, 17.157], [2.452, 5.729, 16.873], [2.725, 9.268, 19.603], [2.82, 1.731, 19.762], [10.575, 7.205, 21.782], [1.406, 8.331, 17.208], [4.025, 6.116, 13.092], [10.278, 3.651, 15.887], [4.912, 7.151, 14.401], [2.852, 9.44, 17.47], [8.694, 0.994, 15.963], [4.381, 7.227, 11.561], [3.542, 4.326, 16.252], [3.877, 7.281, 20.025], [10.342, 3.585, 21.458], [2.117, 5.944, 12.688], [8.118, 8.707, 17.344], [7.699, 0.133, 21.454], [1.307, 2.278, 18.157], [0.98, 4.472, 12.5], [5.107, 5.6, 16.449], [8.86, 9.409, 15.829], [2.354, 3.604, 21.656], [4.515, 0.217, 18.285], [4.557, 1.706, 12.252], [0.437, 3.672, 14.116], [10.458, 5.586, 19.784], [5.069, 8.95, 20.152], [4.091, 0.202, 20.204], [9.158, 3.849, 19.928]]}, "run_times": ["melt and quench of 2 cells with the learned potential PET-MAD, 64 runs (186 atoms): 3,165 to 6,610 s each on 4 vCPUs (AMD EPYC, Intel Xeon).", "r²SCAN relaxation, 128 runs (186 atoms): 113 to 1,153 s each on 16 vCPUs (AMD EPYC, Intel Xeon).", "HSE06 single point, 4 runs (186 atoms): 591 to 1,228 s each on 16 vCPUs (AMD EPYC, Intel Xeon)."]}